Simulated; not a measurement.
{"formula": "HfAlSi", "space_group": "Cmcm", "property": "plasma frequency and Fermi velocity", "method": {"name": "r²SCAN", "program": "The DFT code and BoltzTraP2 26.3.1", "known_error": "In our tests on 28 metals, its plasma frequencies missed the measured ones by 13% in the median and were mostly too high, most of all in the magnets Fe and FeSn, at 1.7 and 2.6 times the measured."}, "notes": ["BoltzTraP2 interpolated the bands from 914 irreducible k-points. The sums over the Fermi surface are at 300 K, without spin–orbit coupling. The plasma frequency is Drude's, unscreened. All electrons are taken to have one mean free path λ, which isn't calculated. Correlations that make electrons heavier are left out."], "structure": {"cell": {"a": 3.954, "b": 9.254, "c": 5.379}, "sites": [["Hf", "4c", 0, 0.2973, 0.25], ["Al", "4a", 0, 0, 0], ["Si", "4c", 0, 0.6017, 0.25]], "relaxed_in": "r²SCAN", "starting_structure": "a calculated one from the Alexandria database"}, "values": {"plasma_frequency_eV": 4.84, "rms_fermi_velocity_1e5_m_per_s": 5.86, "resistivity_times_mean_free_path_1e-16_ohm_m2": 13.7, "lowest_plasma_frequency_eV": 4.32, "highest_plasma_frequency_eV": 5.45, "resistivity_times_mean_free_path_along_best_axis_1e-16_ohm_m2": 11.7, "resistivity_times_mean_free_path_along_worst_axis_1e-16_ohm_m2": 16.1}, "ground_state": {"method": "r²SCAN", "program": "dft", "energy_above_hull_meV_per_atom": 63, "magnetic_order": "none"}, "notes_on_the_results": {"notes": ["The plasma frequency is 5.45 eV along c, 4.67 along b and 4.32 along a, with a root mean square of 4.84. On their own k-mesh, these sums have 0.43 states per eV and atom at the Fermi level.", "The resistivity times λ is 11.7 × 10⁻¹⁶ Ω m² along c, 13.9 along b and 16.1 along a, with a harmonic mean of 13.7."]}, "run_times": {"this_property": ["r²SCAN single point with band energies (6 atoms, 480 k-points, bands at 136 k-points): 24 s on 4 vCPUs (Intel Xeon).", "r²SCAN single point with band energies, 4 runs (6 atoms, 480 k-points): from 4 s (bands at 345 k-points) to 6 s (bands at 914 k-points) on 16 vCPUs (AMD EPYC), summing to 21 s.", "BoltzTraP2, band interpolation and Boltzmann transport, 3 runs (6 atoms): from 9 s (4 bands, 136 irreducible k-points) to 15 s (5 bands, 914 irreducible k-points) on 4 vCPUs (AMD EPYC), summing to 36 s.", "Together these used 9.6 vCPU-minutes."]}}